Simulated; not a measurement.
{"formula": "AlVMoO6", "space_group": "P4_2nm", "property": "refractive index and optical absorption", "method": {"name": "r²SCAN+U by independent particles, moved to HSE06's gap, without excitons, local fields, phonons or spin–orbit coupling", "program": "dft", "known_error": "We have no test on magnets, and in our tests on 54 other crystals with direct gaps over 1.2 eV, it missed the refractive index measured below the gap by 3% on average."}, "notes": ["Those differ slightly, which adds to the error of any difference between the runs, and can by itself fail a check.", "In a magnet one shift for all transitions is crude, and those within an ion's own shell, which colour many such crystals, are missing.", "The onsets share the error of HSE06's gap. In our tests on 44 magnetic insulators of 3d metals, HSE06 missed the measured gap, mostly an edge of absorption, by 0.7 eV on average, and was usually too wide.", "Coordinates of k are in the reciprocal axes of the conventional cell.", "The remaining notes are on the crystal's structure and ground state.", "The gap in r²SCAN+U may be too narrow, but a U on Mo or W can also open a gap in a crystal that is really a metal.", "r²SCAN+U can choose the wrong magnetic order, or give one to a crystal that really has none.", "A U can give moments to a compound with one d electron that really has none, as it does the metal SrVO₃, and VO₂, whose ions really pair."], "caution": "Some of these results are doubtful; see the notes after them.", "values": {"refractive_index_at_long_wavelengths": 2.56, "electronic_permittivity": 6.57, "refractive_index_at_589_nm": 2.81, "refractive_index_at_589_nm_by_polarisation": {"across c": 2.79, "along c": 2.83}, "birefringence_at_long_wavelengths": 0.004, "birefringence_at_589_nm": 0.036, "abbe_number": null, "onset_of_direct_absorption_at_1_per_μm_eV": 1.82, "onset_above_band_gap_eV": 0.07, "onset_of_direct_absorption_at_10_per_μm_eV": 2.95, "direct_absorption_at_589_nm_per_μm": 2.7, "efficiency_of_an_ideal_solar_cell_0.5_μm_thick_by_direct_absorption_percent": 24.0}, "structure": {"cell": {"a": 4.471, "c": 8.946}, "sites": [["Al", "2a", 0, 0, 0], ["V", "2a", 0, 0, 0.3374], ["Mo", "2a", 0, 0, 0.6648], ["O", "4c", 0.1976, 0.1976, 0.1626], ["O", "4c", 0.2016, 0.2016, 0.8382], ["O", "4c", 0.2036, 0.2036, 0.4971]], "relaxed_in": "r²SCAN+U (U = 1 eV on V and 2.7 eV on Mo)", "starting_structure": "a calculated one from the Alexandria database"}, "ground_state": {"method": "r²SCAN+U", "program": "dft", "energy_above_hull_meV_per_atom": 21, "magnetic_order": "antiferromagnetic"}, "notes_on_the_results": {"notes": ["Every transition is moved up by 0.47 eV, which makes the least direct gap 1.81 eV, as in HSE06. The band gap in HSE06 is 1.75 eV, and without phonons nothing is absorbed between the two.", "The transition across r²SCAN+U's least direct gap, at a point near k = (0.34, 0.06, 0.05), is forbidden or nearly so: its Kane energy 2|p|²/m is under 0.01 eV. No transition at that point up to 3.0 eV higher has a mean Kane energy of 1 eV.", "The polarisations' onsets lie close together: their spread, from where one reaches 1 per μm to where all do, is 0.07 eV.", "Up to 9 eV, the mean ε₂, smoothed, has peaks of 0.77 at 2.2 eV, 7.1 at 3.4 eV and 9.2 at 4.2 eV.", "Light of 589 nm lies above the direct gap, so the index there is the real part of a complex one, which we haven't tested and which can change fast with the wavelength. The mean index rises by 0.1518 from 656 to 486 nm, for an Abbe number of 11.9, which doesn't count, since the crystal absorbs at or near those wavelengths.", "Sunlight (AM1.5G) offers 21.1 mA/cm² above the band gap of 1.75 eV, of which a film 500 nm thick on a mirror, with no reflection at its front, absorbs 18.0 by direct transitions. With only the radiative loss of a perfect absorber with that gap, a film's efficiency would be 24.0%.", "HSE06 can hold up moments and open a false gap in a compound of a 4d or 5d metal that is really a metal, as many ruthenates and molybdates are."]}, "run_times": {"this_property": ["HSE06 single point with band energies (18 atoms, 75 k-points, bands at 9 k-points, spin-polarised): 74 s on 16 vCPUs (AMD EPYC).", "PBEsol+U single point, 2 runs (18 atoms, 16 k-points, spin-polarised): 10 to 12 s each on 4 vCPUs (AMD EPYC).", "PBEsol+U search for the lowest filling of the orbitals (18 atoms, 16 k-points, spin-polarised, light settings): 32 s on 4 vCPUs (AMD EPYC).", "HSE06 single point with band energies (18 atoms, 75 k-points, bands at 9 k-points, spin-polarised): 4.7 min on 16 vCPUs (AMD EPYC).", "r²SCAN+U single point with independent-particle optics, 2 runs (18 atoms, 216 k-points, spin-polarised): 37 s (1 k-point for the optics, 43 empty bands) and 6.4 min (64 empty bands) on 16 vCPUs (AMD EPYC).", "Together these used 3.5 vCPU-hours."]}}